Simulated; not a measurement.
{"material": "amorphous Ni₅₁Ta₄₉", "nominal_atomic_percent": {"Ni": 51.0, "Ta": 49.0}, "how_its_cells_were_made": "The learned potential PET-MAD-S 1.6 cooled 6 melts of about 100 atoms (starting temperature 2200 to 2400 K) at 17 to 19 K/ps, with its pressure corrected to DFT's, to 45% of their starting temperature, and then to 300 K in a few ps. VASP, in r²SCAN at one k-point, without spin, then relaxed each glass's atoms and volume at 0 K. So fast a quench leaves more disorder than a real glass has, and the composition may really crystallise or unmix.", "cell": "Number 2 of 6. One cell's values scatter about the glass's.", "atoms_in_the_cell": {"Ni": 52, "Ta": 50}, "structure": {"method": "A learned potential's quench, relaxed in r²SCAN by VASP.", "cubic_cell_side_angstrom": 11.346, "positions_angstrom": {"Ni": [[5.28, 0.66, 2.26], [11.09, 8.61, 5.0], [4.82, 3.72, 6.16], [11.07, 1.82, 11.17], [1.56, 7.85, 7.07], [8.1, 0.18, 8.08], [8.43, 5.27, 10.98], [3.1, 2.12, 10.36], [3.87, 4.95, 1.73], [7.77, 7.96, 2.94], [5.91, 10.45, 8.2], [6.52, 7.97, 5.07], [8.73, 0.43, 4.15], [6.85, 10.3, 3.52], [5.59, 8.1, 7.72], [1.39, 6.85, 4.81], [3.75, 7.63, 6.34], [3.75, 6.28, 4.43], [1.78, 0.73, 0.93], [0.69, 1.35, 7.01], [7.15, 10.14, 0.16], [4.81, 9.77, 6.22], [3.23, 10.59, 2.38], [9.63, 8.87, 10.86], [8.97, 4.91, 6.54], [3.98, 0.35, 8.98], [1.44, 3.27, 5.36], [0.83, 2.67, 3.07], [10.83, 10.8, 4.27], [6.76, 3.76, 10.15], [4.6, 8.68, 4.03], [9.78, 0.01, 6.4], [3.63, 2.11, 5.11], [9.51, 8.92, 7.06], [2.17, 4.44, 9.31], [8.82, 9.19, 4.66], [0.08, 10.55, 0.07], [5.43, 6.02, 6.44], [5.04, 2.55, 9.04], [10.25, 10.44, 8.84], [10.63, 1.93, 4.91], [8.84, 3.95, 8.87], [4.48, 4.05, 3.95], [5.46, 2.3, 0.26], [0.91, 2.52, 9.2], [10.25, 6.63, 0.33], [2.92, 0.18, 6.65], [8.96, 6.75, 4.7], [0.36, 8.35, 0.84], [6.3, 5.27, 0.65], [4.31, 4.79, 8.19], [0.74, 6.1, 8.6]], "Ta": [[4.5, 6.99, 0.34], [4.21, 4.42, 10.65], [0.9, 10.05, 2.43], [11.11, 7.05, 2.91], [6.2, 3.5, 2.25], [6.31, 6.31, 9.44], [7.6, 0.76, 1.82], [9.32, 9.65, 2.11], [10.78, 6.75, 6.61], [3.1, 9.54, 8.11], [1.61, 6.21, 0.26], [6.39, 1.87, 4.5], [2.75, 7.72, 2.49], [2.66, 9.15, 11.21], [9.2, 0.04, 10.98], [10.98, 4.48, 10.17], [7.29, 10.51, 5.99], [3.39, 2.19, 2.52], [10.8, 4.39, 1.63], [7.7, 7.04, 6.92], [6.81, 1.04, 9.91], [8.76, 2.88, 3.31], [11.18, 3.82, 7.26], [8.54, 2.24, 6.33], [10.58, 4.64, 4.48], [9.94, 1.7, 8.82], [4.44, 11.25, 4.43], [4.24, 0.16, 0.08], [7.06, 4.75, 4.82], [9.33, 6.65, 9.16], [5.73, 6.53, 2.92], [7.92, 9.16, 9.02], [1.92, 4.91, 3.17], [2.41, 5.3, 6.52], [1.65, 3.32, 0.52], [1.41, 0.16, 9.54], [1.55, 0.78, 4.57], [6.73, 3.98, 7.65], [2.35, 9.26, 4.92], [5.29, 9.04, 10.12], [8.65, 2.85, 0.27], [2.84, 2.54, 7.66], [5.3, 9.27, 1.71], [5.47, 1.21, 6.98], [0.51, 10.17, 6.93], [10.53, 1.03, 2.12], [0.45, 8.45, 9.47], [3.26, 6.94, 9.13], [8.44, 5.54, 2.34], [7.5, 7.62, 0.38]]}}, "density": {"method": "The volume that VASP's r²SCAN gave after the learned potential's quench.", "known_error": "Against 31 measured amorphous metals it was 3% high on average, and its root-mean-square error in a change was 9%.", "g_per_cm3": 13.8}, "resistivity": {"method": "Calculated by the Kubo–Greenwood formula, in r²SCAN without spin, by our plane-wave PAW DFT code, at 500 eV on a shifted 3×3×3 mesh. The formula's delta function is broadened to a half-width of 0.1 eV at 1/e of its height. The conductivity is averaged over the axes. The structure is VASP's relaxed one, with no thermal motion, so the temperature enters only by the Fermi function. Spin–orbit coupling, localisation beyond the cell, and a real sample's impurities, voids and surfaces are left out.", "known_error": "It narrowly missed our bar on 93 measured amorphous metals with under 40% of Mn, Fe and Co. It was about 10% low on average, and the root-mean-square error of the logarithm was 26% (32% among films), against 53% for one constant. By a split made afterwards, the 71 that are based on transition metals give 21% against 28%, with 83% of clearly different pairs in the right order, where our bar is 85%. All ten that measure over 300 µΩ cm came out at 0.4 to 0.7 of that. Only one of the 93 held nitrogen, and none was a boride or phosphide of an early transition metal.", "at_300_k_microohm_cm": 169.0, "at_other_broadenings_microohm_cm": {"0.05 eV": 172.0, "0.2 eV": 166.0, "0.4 eV": 157.0}, "notes_on_the_results": {"cautions": ["Among the checked alloys that were calculated at 100 to 200 µΩ cm, one constant did as well as this method (22%), so a small difference from another such alloy may not be real."]}}, "density_of_states": {"method": "Our sums over the same levels, in r²SCAN without spin, by our plane-wave PAW DFT code, each broadened by exp(−x²/s²) with s = 0.15 eV, and counting both spins.", "known_error": "It wasn't checked against measurements. A measured Sommerfeld coefficient is larger than the bare one, by the electrons' coupling to vibrations and spins.", "at_the_fermi_level_per_ev_and_atom": 0.78}, "run_times": ["r²SCAN ground state and Kubo–Greenwood sums in our DFT code (102 atoms): 345 s on 16 vCPUs (AMD EPYC)."]}